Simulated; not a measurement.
{"material": "amorphous Si₀.₆Zr₀.₄O₂ on 4H-SiC", "family": "amorphous insulators on GaN and silicon carbide", "design": {"channel": "4H-SiC", "host": "Si", "guest": "Zr", "share": 0.4, "nitrogen": 0}, "what": "one periodic stack of amorphous Si₀.₆Zr₀.₄O₂ and 4H-SiC(0001), with two interfaces", "formula": "Zr14C120H24O82Si141", "method": "Quenched from the melt with the learned potential PET-MAD, and partly relaxed in r²SCAN with the channel's inner planes held. The barriers use this stack's line-up, HSE06 edges for the channel, and dielectric-dependent PBE0 edges for the vibrating glass. The channel is two mirrored halves, whose backs are capped with hydrogen and face each other across a gap.", "check_against_measurements": {"summary": "Barriers for holes were compared with 18 photoemission values from three groups, mostly of simple oxides on GaN. A change of insulator within one group's values was 0.63 eV off, against 1.03 eV for predicting no change, but among the metal oxides alone it was hardly better than predicting no change. Barriers for electrons failed the same check (1.6 eV off, no better than no change), and oxynitrides, the interface's own dipole and the other properties are unchecked.", "properties": {"barrier for holes": {"bar": "missed, with an error in a change of 0.63 eV, where 0.5 was allowed and predicting no change gives 1.03", "least_change_taken_as_resolved": "0.65 eV"}}, "failed": {"barrier for electrons": "an error in a change of 1.63 eV, against a bar of 0.50 and 1.60 for predicting no change"}}, "known_limit": "Against 12 measured cases on GaN and SiC, ten of this method's conduction edges were within about 0.8 eV, as often high as low. MgO's was about 3 eV too low, and that of an oxide of Al and Ti 1.5 eV too high. So a change in the barrier for electrons between insulators was no better than predicting none.", "caveats": ["By our own rule, a cell is partly crystallised if its cations' strongest Bragg peak is over half a perfect crystal's. Glassy ones have 0.15 to 0.4 of it, and some lie between.", "The hybrid's gaps of these glasses can miss those of real films by about 2 eV either way. Silica's is 9.9 eV against a measured 8.9 (Afanas'ev and Stesmans, 2000), and MgO's barriers on GaN are 2.3 eV for holes and 0.1 for electrons, against a measured 1.2 and 2.8 (Supardan and colleagues, 2019)."], "against_photoemission": "This very pair wasn't compared. In the check's SiO₂ on 4H-SiC, the insulator's conduction edge over the channel's valence edge is 0.13 eV above one group's measured value, and the barrier for holes is 0.88 eV above one group's measured value. This design may miss by another amount.", "quench_ps": 13.8, "partly_crystallised": false, "strongest_bragg_peak_of_the_cations": 0.359, "barriers_ev": {"electrons": 2.624, "holes": 1.99}, "r2scan_gap_at_one_k_point_ev": 2.631, "largest_force_left_ev_angstrom": 0.036, "structure_from_learned_potential": {"lattice_angstrom": [[9.228, 5.328, 0.0], [-9.228, 5.328, 0.0], [0.0, 0.0, 48.057]], "sites_fractional": [["Si", 0.0073, 0.5116, 0.571], ["Si", 0.1682, 0.8389, 0.5693], ["Si", 0.9994, 0.0089, 0.5718], ["Si", 0.1692, 0.3364, 0.5711], ["Si", 0.3337, 0.6722, 0.5696], ["Si", 0.332, 0.1707, 0.5701], ["Si", 0.5013, 0.5029, 0.5718], ["Si", 0.6615, 0.8361, 0.5731], ["Si", 0.5029, 0.0067, 0.5685], ["Si", 0.669, 0.3395, 0.5675], ["Si", 0.8327, 0.6733, 0.5722], ["Si", 0.8345, 0.1718, 0.568], ["C", 0.1688, 0.6725, 0.5557], ["C", 0.335, 0.0057, 0.5572], ["C", 0.1662, 0.1705, 0.557], ["C", 0.3351, 0.5039, 0.5583], ["C", 0.5003, 0.8377, 0.5574], ["C", 0.5002, 0.3376, 0.5571], ["C", 0.6652, 0.6713, 0.5587], ["C", 0.8296, 0.0013, 0.558], ["C", 0.6694, 0.1723, 0.5552], ["C", 0.8378, 0.508, 0.5579], ["C", 0.9998, 0.8399, 0.5587], ["C", 0.0033, 0.3399, 0.5583], ["Si", 0.1668, 0.6674, 0.5173], ["Si", 0.3334, 0.0009, 0.5177], ["Si", 0.1663, 0.1671, 0.518], ["Si", 0.3338, 0.5004, 0.5183], ["Si", 0.5004, 0.8338, 0.5179], ["Si", 0.4996, 0.3343, 0.5178], ["Si", 0.6662, 0.6677, 0.5187], ["Si", 0.8321, 0.9992, 0.5182], ["Si", 0.6671, 0.1673, 0.5167], ["Si", 0.8348, 0.5021, 0.5181], ["Si", 0.9995, 0.8345, 0.5186], ["Si", 0.001, 0.3348, 0.5181], ["C", 0.1667, 0.5, 0.5049], ["C", 0.3333, 0.8333, 0.5049], ["C", 0.1667, 1.0, 0.5049], ["C", 0.3333, 0.3333, 0.5049], ["C", 0.5, 0.6667, 0.5049], ["C", 0.5, 0.1667, 0.5049], ["C", 0.6667, 0.5, 0.5049], ["C", 0.8333, 0.8333, 0.5049], ["C", 0.6667, 1.0, 0.5049], ["C", 0.8333, 0.3333, 0.5049], ["C", 0.0, 0.6667, 0.5049], ["C", 0.0, 0.1667, 0.5049], ["Si", 0.1667, 0.5, 0.4655], ["Si", 0.3333, 0.8333, 0.4655], ["Si", 0.1667, 1.0, 0.4655], ["Si", 0.3333, 0.3333, 0.4655], ["Si", 0.5, 0.6667, 0.4655], ["Si", 0.5, 0.1667, 0.4655], ["Si", 0.6667, 0.5, 0.4655], ["Si", 0.8333, 0.8333, 0.4655], ["Si", 0.6667, 1.0, 0.4655], ["Si", 0.8333, 0.3333, 0.4655], ["Si", 0.0, 0.6667, 0.4655], ["Si", 0.0, 0.1667, 0.4655], ["C", 0.1667, 0.6667, 0.4523], ["C", 0.3333, 0.0, 0.4523], ["C", 0.1667, 0.1667, 0.4523], ["C", 0.3333, 0.5, 0.4523], ["C", 0.5, 0.8333, 0.4523], ["C", 0.5, 0.3333, 0.4523], ["C", 0.6667, 0.6667, 0.4523], ["C", 0.8333, 0.0, 0.4523], ["C", 0.6667, 0.1667, 0.4523], ["C", 0.8333, 0.5, 0.4523], ["C", 0.0, 0.8333, 0.4523], ["C", 0.0, 0.3333, 0.4523], ["Si", 0.1667, 0.6667, 0.4131], ["Si", 0.3333, 0.0, 0.4131], ["Si", 0.1667, 0.1667, 0.4131], ["Si", 0.3333, 0.5, 0.4131], ["Si", 0.5, 0.8333, 0.4131], ["Si", 0.5, 0.3333, 0.4131], ["Si", 0.6667, 0.6667, 0.4131], ["Si", 0.8333, 0.0, 0.4131], ["Si", 0.6667, 0.1667, 0.4131], ["Si", 0.8333, 0.5, 0.4131], ["Si", 0.0, 0.8333, 0.4131], ["Si", 0.0, 0.3333, 0.4131], ["C", 1.0, 0.5, 0.4001], ["C", 0.1667, 0.8333, 0.4001], ["C", 0.0, 0.0, 0.4001], ["C", 0.1667, 0.3333, 0.4001], ["C", 0.3333, 0.6667, 0.4001], ["C", 0.3333, 0.1667, 0.4001], ["C", 0.5, 0.5, 0.4001], ["C", 0.6667, 0.8333, 0.4001], ["C", 0.5, 1.0, 0.4001], ["C", 0.6667, 0.3333, 0.4001], ["C", 0.8333, 0.6667, 0.4001], ["C", 0.8333, 0.1667, 0.4001], ["Si", 1.0, 0.5, 0.3607], ["Si", 0.1667, 0.8333, 0.3607], ["Si", 0.0, 0.0, 0.3607], ["Si", 0.1667, 0.3333, 0.3607], ["Si", 0.3333, 0.6667, 0.3607], ["Si", 0.3333, 0.1667, 0.3607], ["Si", 0.5, 0.5, 0.3607], ["Si", 0.6667, 0.8333, 0.3607], ["Si", 0.5, 1.0, 0.3607], ["Si", 0.6667, 0.3333, 0.3607], ["Si", 0.8333, 0.6667, 0.3607], ["Si", 0.8333, 0.1667, 0.3607], ["C", 0.1667, 0.6667, 0.3475], ["C", 0.3333, 0.0, 0.3475], ["C", 0.1667, 0.1667, 0.3475], ["C", 0.3333, 0.5, 0.3475], ["C", 0.5, 0.8333, 0.3475], ["C", 0.5, 0.3333, 0.3475], ["C", 0.6667, 0.6667, 0.3475], ["C", 0.8333, 0.0, 0.3475], ["C", 0.6667, 0.1667, 0.3475], ["C", 0.8333, 0.5, 0.3475], ["C", 0.0, 0.8333, 0.3475], ["C", 0.0, 0.3333, 0.3475], ["H", 0.1667, 0.6667, 0.3253], ["H", 0.3333, 0.0, 0.3253], ["H", 0.1667, 0.1667, 0.3253], ["H", 0.3333, 0.5, 0.3253], ["H", 0.5, 0.8333, 0.3253], ["H", 0.5, 0.3333, 0.3253], ["H", 0.6667, 0.6667, 0.3253], ["H", 0.8333, 0.0, 0.3253], ["H", 0.6667, 0.1667, 0.3253], ["H", 0.8333, 0.5, 0.3253], ["H", 0.0, 0.8333, 0.3253], ["H", 0.0, 0.3333, 0.3253], ["Si", 0.9986, 0.4994, 0.9969], ["Si", 0.1649, 0.831, 0.0007], ["Si", 0.001, 0.9952, 0.0011], ["Si", 0.1708, 0.3335, 0.999], ["Si", 0.3339, 0.6668, 0.9988], ["Si", 0.3374, 0.1673, 0.0008], ["Si", 0.5018, 0.5027, 0.0006], ["Si", 0.6696, 0.8345, 0.0022], ["Si", 0.5023, 0.0035, 0.9995], ["Si", 0.6701, 0.3341, 0.0028], ["Si", 0.8338, 0.6671, 0.0021], ["Si", 0.8368, 0.1609, 0.0005], ["C", 0.1655, 0.6638, 0.0118], ["C", 0.3337, 0.9984, 0.0129], ["C", 0.1685, 0.1659, 0.0122], ["C", 0.3334, 0.5005, 0.0129], ["C", 0.4996, 0.8351, 0.0125], ["C", 0.5019, 0.3346, 0.0138], ["C", 0.6677, 0.6664, 0.0144], ["C", 0.8377, 0.9991, 0.0145], ["C", 0.6704, 0.1655, 0.0134], ["C", 0.8362, 0.5003, 0.0131], ["C", 0.0013, 0.8318, 0.0149], ["C", 0.002, 0.3339, 0.0112], ["Si", 0.1661, 0.6656, 0.0518], ["Si", 0.3333, 0.9994, 0.0524], ["Si", 0.167, 0.1668, 0.0522], ["Si", 0.333, 0.5002, 0.0522], ["Si", 0.4992, 0.8337, 0.0522], ["Si", 0.5001, 0.3338, 0.0529], ["Si", 0.6667, 0.6665, 0.0531], ["Si", 0.8343, 1.0, 0.0531], ["Si", 0.6673, 0.1659, 0.0527], ["Si", 0.8345, 0.5002, 0.0526], ["Si", 0.0002, 0.8333, 0.0533], ["Si", 0.0007, 0.3342, 0.0516], ["C", 0.1667, 0.5, 0.0654], ["C", 0.3333, 0.8333, 0.0654], ["C", 0.1667, 1.0, 0.0654], ["C", 0.3333, 0.3333, 0.0654], ["C", 0.5, 0.6667, 0.0654], ["C", 0.5, 0.1667, 0.0654], ["C", 0.6667, 0.5, 0.0654], ["C", 0.8333, 0.8333, 0.0654], ["C", 0.6667, 1.0, 0.0654], ["C", 0.8333, 0.3333, 0.0654], ["C", 0.0, 0.6667, 0.0654], ["C", 0.0, 0.1667, 0.0654], ["Si", 0.1667, 0.5, 0.1048], ["Si", 0.3333, 0.8333, 0.1048], ["Si", 0.1667, 1.0, 0.1048], ["Si", 0.3333, 0.3333, 0.1048], ["Si", 0.5, 0.6667, 0.1048], ["Si", 0.5, 0.1667, 0.1048], ["Si", 0.6667, 0.5, 0.1048], ["Si", 0.8333, 0.8333, 0.1048], ["Si", 0.6667, 1.0, 0.1048], ["Si", 0.8333, 0.3333, 0.1048], ["Si", 0.0, 0.6667, 0.1048], ["Si", 0.0, 0.1667, 0.1048], ["C", 0.1667, 0.6667, 0.1179], ["C", 0.3333, 0.0, 0.1179], ["C", 0.1667, 0.1667, 0.1179], ["C", 0.3333, 0.5, 0.1179], ["C", 0.5, 0.8333, 0.1179], ["C", 0.5, 0.3333, 0.1179], ["C", 0.6667, 0.6667, 0.1179], ["C", 0.8333, 0.0, 0.1179], ["C", 0.6667, 0.1667, 0.1179], ["C", 0.8333, 0.5, 0.1179], ["C", 0.0, 0.8333, 0.1179], ["C", 0.0, 0.3333, 0.1179], ["Si", 0.1667, 0.6667, 0.1572], ["Si", 0.3333, 0.0, 0.1572], ["Si", 0.1667, 0.1667, 0.1572], ["Si", 0.3333, 0.5, 0.1572], ["Si", 0.5, 0.8333, 0.1572], ["Si", 0.5, 0.3333, 0.1572], ["Si", 0.6667, 0.6667, 0.1572], ["Si", 0.8333, 0.0, 0.1572], ["Si", 0.6667, 0.1667, 0.1572], ["Si", 0.8333, 0.5, 0.1572], ["Si", 0.0, 0.8333, 0.1572], ["Si", 0.0, 0.3333, 0.1572], ["C", 1.0, 0.5, 0.1702], ["C", 0.1667, 0.8333, 0.1702], ["C", 0.0, 0.0, 0.1702], ["C", 0.1667, 0.3333, 0.1702], ["C", 0.3333, 0.6667, 0.1702], ["C", 0.3333, 0.1667, 0.1702], ["C", 0.5, 0.5, 0.1702], ["C", 0.6667, 0.8333, 0.1702], ["C", 0.5, 1.0, 0.1702], ["C", 0.6667, 0.3333, 0.1702], ["C", 0.8333, 0.6667, 0.1702], ["C", 0.8333, 0.1667, 0.1702], ["Si", 1.0, 0.5, 0.2096], ["Si", 0.1667, 0.8333, 0.2096], ["Si", 0.0, 0.0, 0.2096], ["Si", 0.1667, 0.3333, 0.2096], ["Si", 0.3333, 0.6667, 0.2096], ["Si", 0.3333, 0.1667, 0.2096], ["Si", 0.5, 0.5, 0.2096], ["Si", 0.6667, 0.8333, 0.2096], ["Si", 0.5, 1.0, 0.2096], ["Si", 0.6667, 0.3333, 0.2096], ["Si", 0.8333, 0.6667, 0.2096], ["Si", 0.8333, 0.1667, 0.2096], ["C", 0.1667, 0.6667, 0.2227], ["C", 0.3333, 0.0, 0.2227], ["C", 0.1667, 0.1667, 0.2227], ["C", 0.3333, 0.5, 0.2227], ["C", 0.5, 0.8333, 0.2227], ["C", 0.5, 0.3333, 0.2227], ["C", 0.6667, 0.6667, 0.2227], ["C", 0.8333, 0.0, 0.2227], ["C", 0.6667, 0.1667, 0.2227], ["C", 0.8333, 0.5, 0.2227], ["C", 0.0, 0.8333, 0.2227], ["C", 0.0, 0.3333, 0.2227], ["H", 0.1667, 0.6667, 0.245], ["H", 0.3333, 0.0, 0.245], ["H", 0.1667, 0.1667, 0.245], ["H", 0.3333, 0.5, 0.245], ["H", 0.5, 0.8333, 0.245], ["H", 0.5, 0.3333, 0.245], ["H", 0.6667, 0.6667, 0.245], ["H", 0.8333, 0.0, 0.245], ["H", 0.6667, 0.1667, 0.245], ["H", 0.8333, 0.5, 0.245], ["H", 0.0, 0.8333, 0.245], ["H", 0.0, 0.3333, 0.245], ["O", 0.2317, 0.3155, 0.8093], ["Si", 0.5086, 0.1836, 0.9533], ["O", 0.7464, 0.9529, 0.9193], ["O", 0.7817, 0.9817, 0.6501], ["Zr", 0.192, 0.6258, 0.9281], ["O", 0.0702, 0.3496, 0.8496], ["O", 0.5057, 0.5183, 0.9672], ["Si", 0.2848, 0.2134, 0.7932], ["O", 0.6391, 0.8331, 0.607], ["O", 0.8554, 0.2699, 0.6958], ["O", 0.6659, 0.293, 0.7602], ["O", 0.6678, 0.1874, 0.6468], ["Si", 0.75, 0.9468, 0.8834], ["O", 0.1703, 0.4245, 0.9138], ["Zr", 0.5056, 0.4035, 0.8951], ["O", 0.0212, 0.3473, 0.6501], ["O", 0.7334, 0.4748, 0.8964], ["Si", 0.3019, 0.1374, 0.8514], ["O", 0.8341, 0.1156, 0.8752], ["O", 0.0416, 0.5438, 0.6049], ["O", 0.2487, 0.1206, 0.7005], ["O", 0.1783, 0.3283, 0.965], ["Si", 0.3699, 0.0731, 0.7075], ["Zr", 0.5536, 0.6878, 0.9418], ["O", 0.9821, 0.4899, 0.9054], ["O", 0.5571, 0.2487, 0.9229], ["O", 0.1725, 0.1769, 0.8575], ["Si", 0.841, 0.386, 0.7559], ["O", 0.6721, 0.3245, 0.6017], ["O", 0.8562, 0.0281, 0.7166], ["O", 0.5122, 0.3197, 0.6461], ["Si", 0.8491, 0.1078, 0.9344], ["O", 0.8567, 0.514, 0.7347], ["O", 0.4337, 0.3057, 0.7768], ["O", 0.3859, 0.0272, 0.6486], ["O", 0.093, 0.7473, 0.7495], ["Zr", 0.9613, 0.1505, 0.6354], ["O", 0.2161, 0.7736, 0.9057], ["O", 0.9494, 0.7885, 0.8026], ["O", 0.2165, 0.7303, 0.6494], ["O", 0.9907, 0.0336, 0.6048], ["Si", 0.6302, 0.8352, 0.6418], ["O", 0.9772, 0.8009, 0.9219], ["O", 0.313, 0.1256, 0.818], ["O", 0.4966, 0.8525, 0.6564], ["O", 0.9647, 0.0997, 0.8193], ["O", 0.8419, 0.486, 0.644], ["Si", 0.4433, 0.6817, 0.8788], ["Si", 0.1854, 0.6918, 0.6163], ["O", 0.0969, 0.2615, 0.7085], ["Si", 0.2076, 0.2391, 0.6886], ["O", 0.2704, 0.9872, 0.8647], ["O", 0.9114, 0.792, 0.7204], ["Si", 0.9935, 0.8234, 0.9542], ["Zr", 0.0471, 0.6847, 0.789], ["O", 0.9255, 0.4702, 0.7841], ["O", 0.4085, 0.6789, 0.9132], ["O", 0.1759, 0.3314, 0.6054], ["O", 0.5087, 0.0383, 0.9653], ["Zr", 0.9554, 0.9632, 0.7896], ["O", 0.4495, 0.2679, 0.8649], ["Si", 0.924, 0.2044, 0.7173], ["Si", 0.3587, 0.8754, 0.663], ["O", 0.3489, 0.3943, 0.6789], ["Zr", 0.99, 0.3164, 0.8867], ["O", 0.496, 0.4867, 0.6064], ["Si", 0.1846, 0.3022, 0.9318], ["Si", 0.5158, 0.2839, 0.7503], ["O", 0.5326, 0.0342, 0.6023], ["Si", 0.8052, 0.8613, 0.7276], ["Zr", 0.9446, 0.4508, 0.6728], ["O", 0.9871, 0.4999, 0.9623], ["O", 0.9861, 0.6874, 0.8638], ["O", 0.6747, 0.8394, 0.969], ["O", 0.8201, 0.1804, 0.6035], ["O", 0.8056, 0.884, 0.761], ["O", 0.9067, 0.278, 0.7465], ["O", 0.5828, 0.8452, 0.8745], ["O", 0.3646, 0.175, 0.9668], ["O", 0.0179, 0.1667, 0.9234], ["Si", 0.977, 0.6792, 0.7238], ["O", 0.1395, 0.8238, 0.9664], ["O", 0.9997, 0.9698, 0.967], ["Zr", 0.6954, 0.541, 0.6373], ["O", 0.1778, 0.8287, 0.6032], ["O", 0.3247, 0.1768, 0.604], ["O", 0.8408, 0.136, 0.967], ["O", 0.3321, 0.911, 0.6956], ["O", 0.145, 0.1762, 0.6567], ["O", 0.0329, 0.638, 0.6958], ["Zr", 0.8552, 0.7047, 0.8889], ["Zr", 0.1991, 0.7791, 0.8588], ["O", 0.5279, 0.406, 0.7285], ["O", 0.1932, 0.7484, 0.8178], ["O", 0.3359, 0.6692, 0.9648], ["O", 0.1497, 0.0955, 0.7747], ["O", 0.8502, 0.6807, 0.9679], ["O", 0.6624, 0.3234, 0.9682], ["O", 0.3063, 0.6679, 0.8633], ["O", 0.8137, 0.2289, 0.9212], ["O", 0.5217, 0.1864, 0.6916], ["O", 0.8349, 0.8651, 0.8742], ["Si", 0.6721, 0.1811, 0.6136], ["O", 0.3263, 0.3064, 0.9206], ["Zr", 0.3267, 0.3188, 0.63], ["Zr", 0.8, 0.4049, 0.9288], ["Zr", 0.5576, 0.5474, 0.6987], ["O", 0.6126, 0.6824, 0.6529], ["O", 0.8179, 0.6684, 0.6056], ["O", 0.7088, 0.5417, 0.6801], ["O", 0.6459, 0.743, 0.7164], ["Si", 0.1053, 0.2366, 0.8329], ["O", 0.6549, 0.6347, 0.9157], ["Si", 0.5216, 0.1825, 0.6584], ["O", 0.4737, 0.5489, 0.8738], ["O", 0.4123, 0.1139, 0.7397], ["O", 0.3224, 0.6806, 0.6038]]}, "structure_after_r2scan": {"lattice_angstrom": [[9.228, 5.328, 0.0], [-9.228, 5.328, 0.0], [0.0, 0.0, 48.057]], "sites_fractional": [["Si", 0.0057, 0.5078, 0.5704], ["Si", 0.1667, 0.835, 0.5693], ["Si", 0.9984, 0.006, 0.5715], ["Si", 0.168, 0.3337, 0.5709], ["Si", 0.3324, 0.6696, 0.5693], ["Si", 0.3305, 0.167, 0.5696], ["Si", 0.5, 0.4995, 0.5714], ["Si", 0.6607, 0.8326, 0.5725], ["Si", 0.5022, 0.0039, 0.5685], ["Si", 0.6682, 0.3366, 0.5674], ["Si", 0.8312, 0.669, 0.5719], ["Si", 0.8337, 0.1689, 0.568], ["C", 0.1676, 0.6697, 0.5554], ["C", 0.3338, 0.0021, 0.5572], ["C", 0.1654, 0.1681, 0.5567], ["C", 0.3342, 0.5017, 0.5581], ["C", 0.4995, 0.8353, 0.5572], ["C", 0.4996, 0.3345, 0.5569], ["C", 0.6645, 0.6683, 0.5584], ["C", 0.8288, 0.999, 0.5578], ["C", 0.6687, 0.1699, 0.5551], ["C", 0.8364, 0.5046, 0.5575], ["C", 0.9989, 0.8371, 0.5587], ["C", 0.0021, 0.3368, 0.5581], ["Si", 0.1666, 0.667, 0.5172], ["Si", 0.3331, 0.0001, 0.5178], ["Si", 0.1662, 0.1667, 0.5179], ["Si", 0.3337, 0.5, 0.5183], ["Si", 0.5001, 0.8334, 0.5179], ["Si", 0.4996, 0.3338, 0.5178], ["Si", 0.666, 0.667, 0.5187], ["Si", 0.832, 0.9989, 0.5182], ["Si", 0.6671, 0.1669, 0.5168], ["Si", 0.8345, 0.5015, 0.518], ["Si", 0.9994, 0.834, 0.5187], ["Si", 0.0008, 0.3342, 0.5181], ["C", 0.1667, 0.5, 0.5049], ["C", 0.3333, 0.8333, 0.5049], ["C", 0.1667, 1.0, 0.5049], ["C", 0.3333, 0.3333, 0.5049], ["C", 0.5, 0.6667, 0.5049], ["C", 0.5, 0.1667, 0.5049], ["C", 0.6667, 0.5, 0.5049], ["C", 0.8333, 0.8333, 0.5049], ["C", 0.6667, 1.0, 0.5049], ["C", 0.8333, 0.3333, 0.5049], ["C", 0.0, 0.6667, 0.5049], ["C", 0.0, 0.1667, 0.5049], ["Si", 0.1667, 0.5, 0.4655], ["Si", 0.3333, 0.8333, 0.4655], ["Si", 0.1667, 1.0, 0.4655], ["Si", 0.3333, 0.3333, 0.4655], ["Si", 0.5, 0.6667, 0.4655], ["Si", 0.5, 0.1667, 0.4655], ["Si", 0.6667, 0.5, 0.4655], ["Si", 0.8333, 0.8333, 0.4655], ["Si", 0.6667, 1.0, 0.4655], ["Si", 0.8333, 0.3333, 0.4655], ["Si", 0.0, 0.6667, 0.4655], ["Si", 0.0, 0.1667, 0.4655], ["C", 0.1667, 0.6667, 0.4523], ["C", 0.3333, 0.0, 0.4523], ["C", 0.1667, 0.1667, 0.4523], ["C", 0.3333, 0.5, 0.4523], ["C", 0.5, 0.8333, 0.4523], ["C", 0.5, 0.3333, 0.4523], ["C", 0.6667, 0.6667, 0.4523], ["C", 0.8333, 0.0, 0.4523], ["C", 0.6667, 0.1667, 0.4523], ["C", 0.8333, 0.5, 0.4523], ["C", 0.0, 0.8333, 0.4523], ["C", 0.0, 0.3333, 0.4523], ["Si", 0.1667, 0.6667, 0.4131], ["Si", 0.3333, 0.0, 0.4131], ["Si", 0.1667, 0.1667, 0.4131], ["Si", 0.3333, 0.5, 0.4131], ["Si", 0.5, 0.8333, 0.4131], ["Si", 0.5, 0.3333, 0.4131], ["Si", 0.6667, 0.6667, 0.4131], ["Si", 0.8333, 0.0, 0.4131], ["Si", 0.6667, 0.1667, 0.4131], ["Si", 0.8333, 0.5, 0.4131], ["Si", 0.0, 0.8333, 0.4131], ["Si", 0.0, 0.3333, 0.4131], ["C", 1.0, 0.5, 0.4001], ["C", 0.1667, 0.8333, 0.4001], ["C", 0.0, 0.0, 0.4001], ["C", 0.1667, 0.3333, 0.4001], ["C", 0.3333, 0.6667, 0.4001], ["C", 0.3333, 0.1667, 0.4001], ["C", 0.5, 0.5, 0.4001], ["C", 0.6667, 0.8333, 0.4001], ["C", 0.5, 1.0, 0.4001], ["C", 0.6667, 0.3333, 0.4001], ["C", 0.8333, 0.6667, 0.4001], ["C", 0.8333, 0.1667, 0.4001], ["Si", 1.0, 0.5, 0.3607], ["Si", 0.1667, 0.8333, 0.3607], ["Si", 0.0, 0.0, 0.3607], ["Si", 0.1667, 0.3333, 0.3607], ["Si", 0.3333, 0.6667, 0.3607], ["Si", 0.3333, 0.1667, 0.3607], ["Si", 0.5, 0.5, 0.3607], ["Si", 0.6667, 0.8333, 0.3607], ["Si", 0.5, 1.0, 0.3607], ["Si", 0.6667, 0.3333, 0.3607], ["Si", 0.8333, 0.6667, 0.3607], ["Si", 0.8333, 0.1667, 0.3607], ["C", 0.1667, 0.6667, 0.3475], ["C", 0.3333, 0.0, 0.3475], ["C", 0.1667, 0.1667, 0.3475], ["C", 0.3333, 0.5, 0.3475], ["C", 0.5, 0.8333, 0.3475], ["C", 0.5, 0.3333, 0.3475], ["C", 0.6667, 0.6667, 0.3475], ["C", 0.8333, 0.0, 0.3475], ["C", 0.6667, 0.1667, 0.3475], ["C", 0.8333, 0.5, 0.3475], ["C", 0.0, 0.8333, 0.3475], ["C", 0.0, 0.3333, 0.3475], ["H", 0.1667, 0.6667, 0.3253], ["H", 0.3333, 0.0, 0.3253], ["H", 0.1667, 0.1667, 0.3253], ["H", 0.3333, 0.5, 0.3253], ["H", 0.5, 0.8333, 0.3253], ["H", 0.5, 0.3333, 0.3253], ["H", 0.6667, 0.6667, 0.3253], ["H", 0.8333, 0.0, 0.3253], ["H", 0.6667, 0.1667, 0.3253], ["H", 0.8333, 0.5, 0.3253], ["H", 0.0, 0.8333, 0.3253], ["H", 0.0, 0.3333, 0.3253], ["Si", 0.9967, 0.4969, 0.9968], ["Si", 0.1633, 0.8301, 0.0005], ["Si", 0.9993, 0.994, 0.0012], ["Si", 0.1676, 0.3298, 0.9986], ["Si", 0.3316, 0.6641, 0.9988], ["Si", 0.3354, 0.1651, 0.0009], ["Si", 0.5001, 0.5, 0.0002], ["Si", 0.6679, 0.8326, 0.0019], ["Si", 0.4999, 0.0006, 0.9997], ["Si", 0.6674, 0.3316, 0.0026], ["Si", 0.8326, 0.6658, 0.0016], ["Si", 0.8336, 0.1583, 0.0003], ["C", 0.1639, 0.6626, 0.0116], ["C", 0.3318, 0.9965, 0.0131], ["C", 0.167, 0.1643, 0.0123], ["C", 0.3312, 0.4973, 0.0125], ["C", 0.498, 0.8327, 0.0125], ["C", 0.5003, 0.3329, 0.0138], ["C", 0.6663, 0.6646, 0.014], ["C", 0.8356, 0.9974, 0.0143], ["C", 0.6687, 0.1639, 0.0134], ["C", 0.8341, 0.4985, 0.0127], ["C", 0.9996, 0.8304, 0.0148], ["C", 0.9998, 0.3313, 0.011], ["Si", 0.1658, 0.6653, 0.0517], ["Si", 0.3328, 0.9988, 0.0524], ["Si", 0.1668, 0.1664, 0.0522], ["Si", 0.3325, 0.4994, 0.0519], ["Si", 0.499, 0.8333, 0.0521], ["Si", 0.4998, 0.3337, 0.0527], ["Si", 0.6666, 0.6661, 0.0528], ["Si", 0.834, 0.9996, 0.0529], ["Si", 0.6671, 0.1656, 0.0526], ["Si", 0.8341, 0.4999, 0.0523], ["Si", 0.9999, 0.8329, 0.0531], ["Si", 0.0002, 0.3336, 0.0515], ["C", 0.1667, 0.5, 0.0654], ["C", 0.3333, 0.8333, 0.0654], ["C", 0.1667, 1.0, 0.0654], ["C", 0.3333, 0.3333, 0.0654], ["C", 0.5, 0.6667, 0.0654], ["C", 0.5, 0.1667, 0.0654], ["C", 0.6667, 0.5, 0.0654], ["C", 0.8333, 0.8333, 0.0654], ["C", 0.6667, 1.0, 0.0654], ["C", 0.8333, 0.3333, 0.0654], ["C", 0.0, 0.6667, 0.0654], ["C", 0.0, 0.1667, 0.0654], ["Si", 0.1667, 0.5, 0.1048], ["Si", 0.3333, 0.8333, 0.1048], ["Si", 0.1667, 1.0, 0.1048], ["Si", 0.3333, 0.3333, 0.1048], ["Si", 0.5, 0.6667, 0.1048], ["Si", 0.5, 0.1667, 0.1048], ["Si", 0.6667, 0.5, 0.1048], ["Si", 0.8333, 0.8333, 0.1048], ["Si", 0.6667, 1.0, 0.1048], ["Si", 0.8333, 0.3333, 0.1048], ["Si", 0.0, 0.6667, 0.1048], ["Si", 0.0, 0.1667, 0.1048], ["C", 0.1667, 0.6667, 0.1179], ["C", 0.3333, 0.0, 0.1179], ["C", 0.1667, 0.1667, 0.1179], ["C", 0.3333, 0.5, 0.1179], ["C", 0.5, 0.8333, 0.1179], ["C", 0.5, 0.3333, 0.1179], ["C", 0.6667, 0.6667, 0.1179], ["C", 0.8333, 0.0, 0.1179], ["C", 0.6667, 0.1667, 0.1179], ["C", 0.8333, 0.5, 0.1179], ["C", 0.0, 0.8333, 0.1179], ["C", 0.0, 0.3333, 0.1179], ["Si", 0.1667, 0.6667, 0.1572], ["Si", 0.3333, 0.0, 0.1572], ["Si", 0.1667, 0.1667, 0.1572], ["Si", 0.3333, 0.5, 0.1572], ["Si", 0.5, 0.8333, 0.1572], ["Si", 0.5, 0.3333, 0.1572], ["Si", 0.6667, 0.6667, 0.1572], ["Si", 0.8333, 0.0, 0.1572], ["Si", 0.6667, 0.1667, 0.1572], ["Si", 0.8333, 0.5, 0.1572], ["Si", 0.0, 0.8333, 0.1572], ["Si", 0.0, 0.3333, 0.1572], ["C", 1.0, 0.5, 0.1702], ["C", 0.1667, 0.8333, 0.1702], ["C", 0.0, 0.0, 0.1702], ["C", 0.1667, 0.3333, 0.1702], ["C", 0.3333, 0.6667, 0.1702], ["C", 0.3333, 0.1667, 0.1702], ["C", 0.5, 0.5, 0.1702], ["C", 0.6667, 0.8333, 0.1702], ["C", 0.5, 1.0, 0.1702], ["C", 0.6667, 0.3333, 0.1702], ["C", 0.8333, 0.6667, 0.1702], ["C", 0.8333, 0.1667, 0.1702], ["Si", 1.0, 0.5, 0.2096], ["Si", 0.1667, 0.8333, 0.2096], ["Si", 0.0, 0.0, 0.2096], ["Si", 0.1667, 0.3333, 0.2096], ["Si", 0.3333, 0.6667, 0.2096], ["Si", 0.3333, 0.1667, 0.2096], ["Si", 0.5, 0.5, 0.2096], ["Si", 0.6667, 0.8333, 0.2096], ["Si", 0.5, 1.0, 0.2096], ["Si", 0.6667, 0.3333, 0.2096], ["Si", 0.8333, 0.6667, 0.2096], ["Si", 0.8333, 0.1667, 0.2096], ["C", 0.1667, 0.6667, 0.2227], ["C", 0.3333, 0.0, 0.2227], ["C", 0.1667, 0.1667, 0.2227], ["C", 0.3333, 0.5, 0.2227], ["C", 0.5, 0.8333, 0.2227], ["C", 0.5, 0.3333, 0.2227], ["C", 0.6667, 0.6667, 0.2227], ["C", 0.8333, 0.0, 0.2227], ["C", 0.6667, 0.1667, 0.2227], ["C", 0.8333, 0.5, 0.2227], ["C", 0.0, 0.8333, 0.2227], ["C", 0.0, 0.3333, 0.2227], ["H", 0.1667, 0.6667, 0.245], ["H", 0.3333, 0.0, 0.245], ["H", 0.1667, 0.1667, 0.245], ["H", 0.3333, 0.5, 0.245], ["H", 0.5, 0.8333, 0.245], ["H", 0.5, 0.3333, 0.245], ["H", 0.6667, 0.6667, 0.245], ["H", 0.8333, 0.0, 0.245], ["H", 0.6667, 0.1667, 0.245], ["H", 0.8333, 0.5, 0.245], ["H", 0.0, 0.8333, 0.245], ["H", 0.0, 0.3333, 0.245], ["O", 0.2176, 0.2708, 0.81], ["Si", 0.5025, 0.1754, 0.9535], ["O", 0.7264, 0.9378, 0.919], ["O", 0.7806, 0.9728, 0.6493], ["Zr", 0.1789, 0.6015, 0.9294], ["O", 0.0621, 0.312, 0.8503], ["O", 0.5045, 0.5127, 0.9666], ["Si", 0.2747, 0.1692, 0.7953], ["O", 0.6378, 0.8261, 0.6062], ["O", 0.8396, 0.2227, 0.6945], ["O", 0.6567, 0.2548, 0.7612], ["O", 0.6676, 0.1842, 0.647], ["Si", 0.7269, 0.9291, 0.8831], ["O", 0.1547, 0.403, 0.9131], ["Zr", 0.4932, 0.3864, 0.8961], ["O", 0.0115, 0.3385, 0.6504], ["O", 0.7231, 0.4684, 0.8982], ["Si", 0.3018, 0.1104, 0.8537], ["O", 0.809, 0.0969, 0.8743], ["O", 0.0386, 0.5364, 0.6041], ["O", 0.2411, 0.0945, 0.6995], ["O", 0.1686, 0.3194, 0.9644], ["Si", 0.3647, 0.0507, 0.7069], ["Zr", 0.5469, 0.6832, 0.9421], ["O", 0.9674, 0.4694, 0.9043], ["O", 0.5483, 0.2348, 0.9228], ["O", 0.1644, 0.1382, 0.8584], ["Si", 0.8311, 0.344, 0.7558], ["O", 0.6721, 0.3215, 0.6017], ["O", 0.8516, 0.9891, 0.7156], ["O", 0.5056, 0.3053, 0.6454], ["Si", 0.8324, 0.0925, 0.9344], ["O", 0.8503, 0.4668, 0.7326], ["O", 0.4188, 0.2634, 0.7776], ["O", 0.3856, 0.0129, 0.648], ["O", 0.0786, 0.7045, 0.7506], ["Zr", 0.9588, 0.1427, 0.6356], ["O", 0.1911, 0.7453, 0.9074], ["O", 0.9219, 0.7353, 0.8021], ["O", 0.2147, 0.7199, 0.649], ["O", 0.9897, 0.0304, 0.6045], ["Si", 0.6319, 0.8237, 0.6409], ["O", 0.9751, 0.8115, 0.9215], ["O", 0.3178, 0.0962, 0.8205], ["O", 0.4957, 0.837, 0.6549], ["O", 0.9527, 0.0589, 0.821], ["O", 0.8458, 0.4809, 0.6436], ["Si", 0.4243, 0.6566, 0.8795], ["Si", 0.1804, 0.6828, 0.6163], ["O", 0.0859, 0.2295, 0.7083], ["Si", 0.202, 0.2162, 0.6887], ["O", 0.2756, 0.9629, 0.8673], ["O", 0.8961, 0.748, 0.7215], ["Si", 0.9935, 0.8256, 0.954], ["Zr", 0.0338, 0.6441, 0.7905], ["O", 0.917, 0.4299, 0.7836], ["O", 0.3937, 0.6579, 0.9137], ["O", 0.1744, 0.3269, 0.6052], ["O", 0.5042, 0.0316, 0.9654], ["Zr", 0.9397, 0.9194, 0.7917], ["O", 0.4452, 0.249, 0.8664], ["Si", 0.9108, 0.1638, 0.7165], ["Si", 0.359, 0.8604, 0.6622], ["O", 0.3455, 0.3736, 0.6815], ["Zr", 0.9722, 0.2944, 0.8862], ["O", 0.4927, 0.4779, 0.6059], ["Si", 0.1688, 0.2823, 0.9316], ["Si", 0.507, 0.2469, 0.7519], ["O", 0.5341, 0.0324, 0.6021], ["Si", 0.7969, 0.8256, 0.7283], ["Zr", 0.9178, 0.4187, 0.6746], ["O", 0.9857, 0.495, 0.962], ["O", 0.969, 0.6772, 0.8643], ["O", 0.6719, 0.837, 0.9686], ["O", 0.82, 0.177, 0.6034], ["O", 0.8, 0.8552, 0.7614], ["O", 0.892, 0.2346, 0.7459], ["O", 0.5598, 0.8224, 0.874], ["O", 0.3608, 0.1704, 0.967], ["O", 0.0005, 0.1475, 0.923], ["Si", 0.9665, 0.64, 0.7245], ["O", 0.1385, 0.8256, 0.9662], ["O", 0.9982, 0.9709, 0.967], ["Zr", 0.695, 0.5292, 0.6371], ["O", 0.1736, 0.8203, 0.6031], ["O", 0.3212, 0.1698, 0.6034], ["O", 0.8324, 0.1315, 0.9667], ["O", 0.3329, 0.8924, 0.6948], ["O", 0.1438, 0.1668, 0.6561], ["O", 0.026, 0.6098, 0.6957], ["Zr", 0.8444, 0.7005, 0.8903], ["Zr", 0.1807, 0.7524, 0.861], ["O", 0.5268, 0.374, 0.7309], ["O", 0.1765, 0.7184, 0.8199], ["O", 0.3319, 0.6629, 0.9648], ["O", 0.1398, 0.0412, 0.7782], ["O", 0.8509, 0.681, 0.9674], ["O", 0.6565, 0.3172, 0.9679], ["O", 0.2806, 0.6331, 0.865], ["O", 0.7979, 0.212, 0.9205], ["O", 0.5146, 0.1712, 0.6913], ["O", 0.8156, 0.8514, 0.8735], ["Si", 0.6728, 0.1784, 0.6137], ["O", 0.3086, 0.2829, 0.9201], ["Zr", 0.3243, 0.3109, 0.6292], ["Zr", 0.7914, 0.3927, 0.9287], ["Zr", 0.5499, 0.512, 0.7015], ["O", 0.6224, 0.6743, 0.6514], ["O", 0.8148, 0.6583, 0.6052], ["O", 0.6963, 0.5095, 0.6804], ["O", 0.6358, 0.7101, 0.7175], ["Si", 0.0943, 0.1958, 0.8344], ["O", 0.644, 0.6317, 0.915], ["Si", 0.5155, 0.1697, 0.6582], ["O", 0.4571, 0.5257, 0.8741], ["O", 0.4044, 0.0824, 0.7392], ["O", 0.319, 0.6757, 0.6033]]}, "definitions": "The barrier for holes is the channel's valence edge less the insulator's, and that for electrons is the insulator's conduction edge less the channel's. By our own rule, the glass's valence edge passes over one filled level for every 20 anions, which in oxides usually puts it 0.2 to 0.7 eV under the highest, and with nitrogen can put it further. Its conduction edge passes over up to as many empty levels that are spread over fewer than ten atoms.", "run_times": ["r²SCAN and HSE06 on the channel's crystal (8 atoms): 8 s on 16 vCPUs (Intel Xeon).", "melt, quench and vibrations of the glass with PET-MAD, 6 runs (105 atoms): 914 to 1,838 s each on 4 vCPUs (AMD EPYC, Intel Xeon).", "r²SCAN relaxation of the glass in the DFT code, 6 runs (105 atoms): 167 to 313 s each on 16 vCPUs (AMD EPYC).", "levels of the glass in the DFT code, once with HSE06 and twice with dielectric-dependent PBE0, 6 runs (105 atoms): 193 to 270 s each on 16 vCPUs (AMD EPYC).", "melt and quench of the insulator on the channel with PET-MAD, 10 runs (285 atoms): 733 to 1,445 s each on 16 vCPUs (AMD EPYC, Intel Xeon).", "r²SCAN relaxation of the stack in the DFT code, 10 runs (381 atoms): 179 to 457 s each on 16 vCPUs (AMD EPYC, Intel Xeon)."]}